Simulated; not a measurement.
{"formula": "BaTa2O6", "space_group": "P-31m", "property": "large polarons", "method": {"name": "r²SCAN, by Fröhlich's model and Feynman's solution of it, from the band masses, the Born charges and the vibrations at Γ", "program": "dft", "known_error": "In our tests on six simple semiconductors and halides, the electrons' coupling lay within 20% of the value that follows from measurements in five (listed by Devreese, arXiv:cond-mat/0004497) and was half of it in CuCl (whose measured phonon we took from memory), and holes, edges of d or f bands and compounds of Pb, Bi or Po weren't tested."}, "notes": ["Spin–orbit coupling is left out. Where an edge is made of the levels of Ta, other than s levels, it can change that carrier's mass severalfold, and the other values change with the mass.", "Masses are in electron masses, at the polar phonons' energy from each band edge, and α is the Fröhlich coupling. The model leaves out short-range forces, which can trap a carrier whatever its α.", "Here k is in the reciprocal vectors of the cell that is given.", "The remaining notes are on the crystal's structure and ground state.", "In a wide-gap oxide of Ti, V, Nb, Ta, Mo or W, the gap in r²SCAN is typically 0 to 15% below the measured edge of absorption, by our tests."], "caution": "Some of these results are doubtful; see the notes after them.", "values": {"electron_frohlich_coupling": null, "electron_polaron_binding_meV": null, "electron_polaron_mass_m_e": null, "hole_frohlich_coupling": 3.43, "hole_polaron_binding_meV": 227, "hole_polaron_mass_m_e": 2.7, "mean_longitudinal_polar_phonon_meV": 63}, "structure": {"cell": {"a": 5.351, "c": 5.679}, "sites": [["Ba", "1a", 0, 0, 0], ["Ta", "2d", "1/3", "2/3", 0.5], ["O", "6k", 0.3953, 0, 0.303]], "relaxed_in": "r²SCAN", "starting_structure": "a calculated one from the Alexandria database"}, "ground_state": {"method": "r²SCAN", "program": "dft", "energy_above_hull_meV_per_atom": 17, "magnetic_order": "none"}, "notes_on_the_results": {"notes": ["ε∞ is 3.70 and ε₀ is 15.4, and 1/ε∞ − 1/ε₀, as a mean over directions, is 0.204. The longitudinal polar modes that screen most lie between 16 and 87 meV. One mean stands for them only roughly.", "Electrons, at M: the conductivity mass is 4.1, and α uses ⟨√m⟩² = 4.0. Summed over the polar modes, α is 6.35, and with a mean phonon of 62 meV the length √(ħ/2mω) is 3.9 Å. The polaron is bound by 447 meV, and its mass is 44. With the band's anisotropy, the coupling adds to the polaron's mass, to first order, as α = 7.17 would in a round band. By direction and band, the masses run from about 2.0 to 14 or more, so one mass stands for them only roughly. The polaron's binding and mass are unsure, since so strongly coupled a carrier may well trap itself and hop, which a large polaron's model doesn't describe. The conductivity mass and the polaron's mass are unsure, since they depend on how the band is interpolated and averaged between the calculated directions. None of these numbers for the electrons counts as a value, since in some directions their band turns back short of the energy at which its mass is fitted, so that the fitted masses jump from one direction to the next, and since in r²SCAN another valley at a point near k = (0.66, −0.33, 0.34), or a flat stretch of the band, lies within 0.05 eV of their edge, and the model leaves that out.", "Holes, at Γ: the conductivity mass is 1.3, and α uses ⟨√m⟩² = 1.2. Summed over the polar modes, α is 3.43, and with a mean phonon of 63 meV the length √(ħ/2mω) is 7.1 Å. The polaron is bound by 227 meV, and its mass is 2.7.", "Each band within 0.12 eV of an edge is calculated out to 0.4 Å⁻¹ from it, and interpolated smoothly between the calculated directions. The conductivity mass is from the carriers' mean squared speed in those bands, by Boltzmann's weights. Their kT is set to two fifths of the phonons' energy, so that a parabolic band's current would be carried at that energy.", "For the coupling and the range of masses, a band is taken as a parabola in each direction, which understates α and the polaron's mass where it flattens further out. Where it doesn't reach the phonons' energy, the parabola is fitted where it comes nearest to that, and is rough. In the coupling, a split-off band counts by its Boltzmann factor at 300 K, or is left out if it's over 0.04 eV away and flat in some direction. A polaron's mass is the conductivity mass times the factor that Feynman's whole solution gives for the ellipsoid that best fits its band.", "The lowest vibration at Γ, at 18 cm⁻¹, is too near zero to tell whether the crystal would distort.", "The remaining notes are on the crystal's structure and ground state.", "The crystal lies 17 meV per atom above another structure of this formula, one built by analogy with a form of BaNb₂O₆, in space group Pbam."]}, "run_times": {"this_property": ["r²SCAN DFPT Γ-point phonons, permittivity and Born charges with their ground state (9 atoms, 81 k-points, further k-points of its own for the field's response): 13 s on 16 vCPUs (AMD EPYC).", "r²SCAN single point with band energies, 4 runs (9 atoms, 81 k-points): from 7 s (bands at 24 k-points) to 14 s (bands at 98 k-points) on 4 vCPUs (AMD EPYC), summing to 40 s.", "Together these used 6.1 vCPU-minutes."]}}